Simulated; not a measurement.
{"formula": "MgPt5As", "space_group": "P4/mmm", "property": "pair of antisites", "of": {"defect": "Mg and Pt on each other's sites", "charge": 0}, "method": {"name": "r²SCAN supercell, relaxed in a fixed cell", "program": "dft", "known_error": "It wasn't checked against measurement; in our tests larger cells changed it by up to 0.52 eV, and may change it by more where the two atoms aren't neighbours or leave their sites."}, "notes": ["Two nearby atoms of unlike elements, from among As, Mg and Pt, were exchanged in a supercell of 56 atoms that repeats every 10.6 Å, and all atoms were relaxed in the fixed cell.", "An element's sites are numbered in the order in which the structure lists them.", "The values leave out spin–orbit coupling."], "structure": {"cell": {"a": 3.948, "c": 7.126}, "sites": [["Mg", "1a", 0, 0, 0], ["Pt", "1c", 0.5, 0.5, 0], ["Pt", "4i", 0, 0.5, 0.2793], ["As", "1d", 0.5, 0.5, 0.5]], "relaxed_in": "r²SCAN", "starting_structure": "a calculated one from the Materials Project"}, "values": {"energy_to_exchange_two_nearby_atoms_eV": 2.1}, "ground_state": {"method": "r²SCAN", "program": "dft", "energy_above_hull_meV_per_atom": 0, "magnetic_order": "none"}, "notes_on_the_results": {"notes": ["The cheapest pair is Mg–Pt1 (2.79 Å), whose exchange takes 2.10 eV.", "The mean distance to the atoms that were nearest to each site goes from 2.80 to 2.78 Å with Pt on Mg's site (11 Pt and 1 Mg, which end at 2.69 to 2.84 Å) and from 2.80 to 2.80 Å with Mg on Pt1's site (9 Pt and 3 Mg, which end at 2.69 to 2.94 Å).", "The final run's finer k-points raised the swap's energy by 0.13 eV, which is included. A learned potential (PET-OMat) gave DFT its first guesses, and found no other low minimum by pushing the atoms around this pair, leaving aside any in which it goes back. Also relaxed: As–Pt2 (2.52 Å), 0.04 eV higher; Mg–Pt2 (2.80 Å), 0.09 eV higher; As–Pt1 (3.56 Å), 0.57 eV higher. Part of that comparison is only on the relaxation's coarser k-points. A further pair was relaxed only with that potential, which puts As–Mg (4.53 Å) higher, though it can misrank them."]}, "run_times": {"this_property": ["The learned potential PET-OMat, relaxations of a supercell with an antisite pair (56 atoms, 5 defect positions): 29 s on 16 vCPUs (Intel Xeon).", "r²SCAN relaxation in a fixed cell, 5 runs (56 atoms, 16 k-points): from 29 s (5 steps) to 64 s (4 steps) on 16 vCPUs (AMD EPYC), summing to 3.6 min.", "r²SCAN single point, 11 runs (56 atoms): from 39 s (16 k-points, spin-polarised) to 4.5 min (192 k-points) on 16 vCPUs (AMD EPYC), summing to 18 min.", "r²SCAN single point, 2 runs (7 atoms): 6 s (128 k-points) and 17 s (1,536 k-points) on 4 vCPUs (AMD EPYC).", "Together these used 5.8 vCPU-hours.", "Its runs, timed or not, include those on the perfect crystal."]}}